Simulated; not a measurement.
{"property": "binding energies and charge levels of a defect pair", "host": "rock-salt MgO", "formula": "MgO", "space_group": "Fm-3m", "defect": "B on a site of Mg next to Sc on a site of Mg", "symbol": "B_Mg–Sc_Mg", "method": "The defects' values and the gaps are calculated by DFT, and not measured. The main ones are the hybrid HSE06's, with PBE0's and r²SCAN's beside them where those were obtained. The program is the DFT code, a plane-wave PAW code, at 420 eV, with one mean-value k-point in each supercell. In every functional the cell is held at r²SCAN's lattice, and the host's sites and the distances between them are r²SCAN's. At each charge r²SCAN relaxed many starts in the small cell (sites, bonds made or broken, spins and random moves), and the best of those in the main cell. HSE06 then relaxed the best few at the charges that might be stable, with further starts where a carrier might settle on one atom. PBE0, whose gap is wider, relaxed HSE06's lowest states again. Charged cells have Kumagai and Oba's correction (Phys. Rev. B 89, 195205), by our own code, with the static permittivity. Band edges are the perfect crystal's in the same functional, a hybrid's from a coarse mesh plus r²SCAN's change to a fine one, and they aren't shifted to the measured gap. As a check of the size, r²SCAN's lowest structures were relaxed again in the large cell. There is no spin–orbit coupling, dispersion term or vibrational energy. Each run's spin is collinear and fixed. Open shells with no net spin were tried only on dangling bonds in a covalent crystal, or where some moments had turned over by themselves. Holes on separate anions were mostly tried only with parallel spins, so their net spin is undecided.", "known_error": "Against 60 measured levels of pairs, most of them in Si and none a deep one in an oxide, this method's HSE06 missed by 0.09 eV on average and by at most 0.42, so close levels or spins may be in the wrong order, and 14 of the 60 came out metastable or at or beyond a band's edge. Against 18 measured binding energies HSE06 missed by 0.21 eV on average and by at most 0.74, nearly always binding too strongly. Other functionals' values weren't checked against measurements. Levels in wide-gap oxides and nitrides are probably less sure, since they move with the share of exact exchange. The large cell moved about 95% of r²SCAN's levels and bindings by 0.09 eV or less, though it tends to move a layered host's further. Searching 61 defects again, with three times the random moves, found a lower state in HSE06 for 5 of them, by 0.2 to 0.5 eV, and at 7 of 183 stable charges.", "definitions": "The two parts are nearest neighbours of their kinds of site, except where an atom has left its site and joins them, and an interstitial lies beside its partner or on an atom beside it. A binding energy is the separate parts' energy less the pair's, so it's positive where they attract. At a fixed charge the parts share it in the cheapest way that their counted states allow, which may leave a hole (h⁺) or an electron (e⁻) to the crystal. At a given Fermi level each has its own stable charge, and electrons come and go at that level. A neutral defect is the lowest of its neutral state and its charged ones with their carriers given to the crystal, at the band's edge or self-trapped. Each charge has the lowest sites, shape and spin that were found for it, so a level may join states on unlike sites. Levels are thermodynamic. Stable charges, structures and unlabelled values are HSE06's. A level at or just beyond an edge is of a localised state, and may lie inside the real gap, above all where HSE06's is too narrow. Another functional's values are for the same charges, from its own valence band, and may lie outside its own gap. They're left out where no such state was obtained in it, or its lowest isn't counted. A state isn't counted if a carrier has over 30% of its weight spread on the far half of the atoms, so shallow, hydrogen-like levels are missing, and such a donor or acceptor shows as charged across the gap. Nor is one in which the host breaks down at an extreme charge, by joining its anions with more holes than the parts bring or by further atoms leaving their sites, though most that have a milder charge's shape do count, as do most pairs with v_O at +2. Such states weren't searched in full. A state's energy is its cell's less the perfect cell's, with its electrons exchanged at the valence band's top and no reservoir for its atoms. Its nearest atoms are in Å from its middle. An atom's moment is the spin in its share of the cell, which can be a neighbour's dangling bond's. A small v is a vacancy.", "notes_with_values_in_HSE06_unless_they_name_another_method": ["Some of these results are doubtful; see the notes after them."], "band_gap_eV": {"HSE06": 6.54, "PBE0": 7.28, "r2SCAN": 5.68}, "binding_energies": {"at_fixed_charge": [{"reaction": "B_Mg(+1) + Sc_Mg(+1) → B_Mg–Sc_Mg(+2)", "binding_eV": {"HSE06": 0.11, "PBE0": 0.11, "r2SCAN": 0.12, "r2SCAN_in_the_large_cell": 0.12}}, {"reaction": "B_Mg(0) + Sc_Mg(+1) → B_Mg–Sc_Mg(+1)", "binding_eV": {"HSE06": 0.45, "PBE0": 0.45, "r2SCAN": 0.46, "r2SCAN_in_the_large_cell": 0.47}}, {"reaction": "B_Mg(-1) + Sc_Mg(+1) → B_Mg–Sc_Mg(0)", "binding_eV": {"HSE06": 0.9, "PBE0": 0.89, "r2SCAN": 0.87, "r2SCAN_in_the_large_cell": 0.88}}, {"reaction": "B_Mg(-1) + Sc_Mg(0) → B_Mg–Sc_Mg(-1)", "binding_eV": {"HSE06": 1.3, "PBE0": 1.3, "r2SCAN": 1.49, "r2SCAN_in_the_large_cell": 1.5}}, {"reaction": "B_Mg(-2) + Sc_Mg(0) → B_Mg–Sc_Mg(-2)", "binding_eV": {"HSE06": 1.52, "PBE0": 1.51, "r2SCAN": 1.7, "r2SCAN_in_the_large_cell": 1.69}}], "by_fermi_level_in_HSE06": [{"fermi_level": "the valence band's top", "reaction": "B_Mg(+1) + Sc_Mg(+1) → B_Mg–Sc_Mg(+2)", "binding_eV": {"HSE06": 0.11}}, {"fermi_level": "mid-gap", "reaction": "B_Mg(+1) + Sc_Mg(+1) → B_Mg–Sc_Mg(+2)", "binding_eV": {"HSE06": 0.11}}, {"fermi_level": "the conduction band's bottom", "reaction": "B_Mg(-2) + Sc_Mg(0) → B_Mg–Sc_Mg(-2)", "binding_eV": {"HSE06": 1.52}}], "between_neutral_defects_in_HSE06": {"binding_eV": {"HSE06": 0.95}, "with_their_carriers_in_the_crystal": []}}, "stable_charges_in_HSE06": [2, 1, 0, -1, -2], "charge_transition_levels": [{"transition": "(+2/+1)", "above_valence_band_eV": {"HSE06": 5.35, "PBE0": 5.73, "r2SCAN": 4.4, "r2SCAN_in_the_large_cell": 4.4}, "below_conduction_band_in_HSE06_eV": 1.19}, {"transition": "(+1/0)", "above_valence_band_eV": {"HSE06": 5.77, "PBE0": 6.16, "r2SCAN": 5.02, "r2SCAN_in_the_large_cell": 5.01}, "below_conduction_band_in_HSE06_eV": 0.77}, {"transition": "(0/-1)", "above_valence_band_eV": {"HSE06": 5.86, "PBE0": 6.25, "r2SCAN": 4.94, "r2SCAN_in_the_large_cell": 4.93}, "below_conduction_band_in_HSE06_eV": 0.68}, {"transition": "(-1/-2)", "above_valence_band_eV": {"HSE06": 6.3, "PBE0": 6.69, "r2SCAN": 5.6, "r2SCAN_in_the_large_cell": 5.58}, "below_conduction_band_in_HSE06_eV": 0.24}], "parts_alone": {"B_Mg": {"stable_charges_in_HSE06": [1, 0, -1, -2], "charge_transition_levels": [{"transition": "(+1/0)", "above_valence_band_eV": {"HSE06": 5.69, "PBE0": 6.07, "r2SCAN": 4.74, "r2SCAN_in_the_large_cell": 4.74}, "below_conduction_band_in_HSE06_eV": 0.85}, {"transition": "(0/-1)", "above_valence_band_eV": {"HSE06": 6.22, "PBE0": 6.6, "r2SCAN": 5.43, "r2SCAN_in_the_large_cell": 5.42}, "below_conduction_band_in_HSE06_eV": 0.32}, {"transition": "(-1/-2)", "above_valence_band_eV": {"HSE06": 6.52, "PBE0": 6.91, "r2SCAN": 5.8, "r2SCAN_in_the_large_cell": 5.76}, "below_conduction_band_in_HSE06_eV": 0.02}]}, "Sc_Mg": {"stable_charges_in_HSE06": [1, 0], "charge_transition_levels": [{"transition": "(+1/0)", "above_valence_band_eV": {"HSE06": 6.27, "PBE0": 6.65, "r2SCAN": 5.56, "r2SCAN_in_the_large_cell": 5.56}, "below_conduction_band_in_HSE06_eV": 0.27}]}}, "states": [{"method": "HSE06", "charge": 2, "stable_for_fermi_levels_eV": [0.0, 5.35], "net_spin_μB": 0, "structure": "One B lies 0.93 Å from a 6-fold site of Mg, with 3 O at 1.40 Å and 3 Mg at 2.43 Å. One Sc lies on a 6-fold site of Mg, with 6 O at 2.04 to 2.16 Å. Those two atoms are 3.68 Å apart.", "energy_eV": {"HSE06": 1551.08}, "of_which_Kumagai_Oba_correction_eV": 0.69, "nearest_atoms": ["B -1.29 0.27 1.29", "Sc 1.29 -0.27 -1.29", "O -2.53 -0.18 0.83", "O -0.83 -0.18 2.53", "O -0.83 1.52 0.83", "O -0.75 -0.26 -1.48", "O 1.48 -0.26 0.75", "O 1.35 -2.36 -1.34", "O 1.31 1.83 -1.31", "O 3.44 -0.26 -1.36", "O 1.36 -0.26 -3.45", "Mg -2.96 -0.28 2.96", "Mg -0.74 1.95 2.96", "Mg -2.97 1.95 0.74", "O -2.85 1.83 2.85", "O -0.75 -2.50 0.75"]}, {"method": "HSE06", "charge": 1, "stable_for_fermi_levels_eV": [5.35, 5.77], "net_spin_μB": 1, "structure": "One B lies 0.70 Å from a 6-fold site of Mg, with 3 O at 1.52 to 1.54 Å and 3 Mg at 2.53 Å. One Sc lies on a 6-fold site of Mg, with 6 O at 2.04 to 2.19 Å. Those two atoms are 3.45 Å apart. Its largest moments, in μB, are 0.66 on B.", "energy_eV": {"HSE06": 1556.43}, "of_which_Kumagai_Oba_correction_eV": 0.172, "nearest_atoms": ["B -1.21 0.21 1.21", "Sc 1.21 -0.21 -1.21", "O -0.91 -0.09 2.67", "O -2.67 -0.09 0.91", "O -0.91 1.69 0.91", "O -0.81 -0.20 -1.49", "O 1.49 -0.20 0.81", "O 1.28 -2.30 -1.28", "O 1.26 1.89 -1.26", "O 3.39 -0.20 -1.30", "O 1.31 -0.20 -3.39", "Mg -0.83 1.98 2.98", "Mg -2.99 1.97 0.83", "Mg -2.98 -0.19 2.98", "O -0.81 -2.50 0.81", "Mg -0.84 -2.30 -1.23", "Mg 1.24 -2.31 0.84", "Mg -0.86 1.87 -1.31", "Mg 1.31 1.87 0.86"], "next_state_found": {"method": "HSE06", "higher_by_eV": {"HSE06": 0.35}, "net_spin_μB": 1, "structure": "One B lies 0.70 Å from a 6-fold site of Mg, with 3 O at 1.51 to 1.57 Å and 3 Mg at 2.52 to 2.55 Å. One Sc lies on a 6-fold site of Mg, with 6 O at 2.01 to 2.21 Å. Those two atoms are 3.02 Å apart. Its largest moments, in μB, are 0.66 on B."}}, {"method": "HSE06", "charge": 0, "stable_for_fermi_levels_eV": [5.77, 5.86], "net_spin_μB": 0, "structure": "One B lies 0.73 Å from a 6-fold site of Mg, with 2 O at 1.46 to 1.49 Å and 2 Mg at 2.50 to 2.53 Å. One Sc lies 0.48 Å from a 6-fold site of Mg, with 6 O at 2.01 to 2.49 Å. Those two atoms are 2.63 Å apart.", "energy_eV": {"HSE06": 1562.204}, "of_which_Kumagai_Oba_correction_eV": 0, "nearest_atoms": ["B -0.99 0.33 0.80", "Sc 0.99 -0.33 -0.80", "O -0.93 1.76 1.07", "O -2.39 -0.14 0.92", "O -0.89 -0.42 -1.51", "O 1.66 -0.41 1.09", "O 1.27 1.74 -1.09", "O 1.29 -2.43 -1.09", "O 1.32 -0.34 -3.27", "O 3.46 -0.34 -1.12", "Mg -2.96 1.86 0.99", "O -0.75 -0.32 3.21", "Mg -0.83 1.78 -1.26", "Mg 1.37 1.71 1.05", "Mg -0.78 1.74 3.16", "Mg -2.84 -0.34 -1.22", "Mg -0.82 -2.48 -1.12", "Mg 1.31 -2.47 1.04"], "next_state_found": {"method": "HSE06", "higher_by_eV": {"HSE06": 0.14}, "net_spin_μB": 0, "structure": "One B lies 0.67 Å from a 6-fold site of Mg, with 1 O at 1.34 Å. One Sc lies on a 6-fold site of Mg, with 6 O at 2.02 to 2.20 Å. Those two atoms are 3.36 Å apart."}}, {"method": "HSE06", "charge": -1, "stable_for_fermi_levels_eV": [5.86, 6.3], "net_spin_μB": 1, "structure": "One B lies between the sites, with 1 O at 1.37 Å, 2 Mg at 2.33 Å and 1 Sc at 2.38 Å. One Sc lies 0.40 Å from a 6-fold site of Mg, with 6 O at 2.05 to 2.41 Å and 1 B at 2.38 Å. A 6-fold site of Mg is empty, 1.04 Å from the B and 2.59 Å from the Sc. Those two atoms are 2.38 Å apart. Its largest moments, in μB, are 0.57 on B and 0.13 on Sc.", "energy_eV": {"HSE06": 1568.067}, "of_which_Kumagai_Oba_correction_eV": 0.149, "nearest_atoms": ["B -0.44 0.61 0.43", "Sc 1.13 -0.26 -1.13", "O -0.84 1.86 0.85", "O -0.82 -0.43 -1.73", "O 1.73 -0.43 0.82", "O 1.47 1.81 -1.48", "O 1.37 -2.44 -1.37", "O -0.69 -2.60 0.69", "O -0.69 -0.34 2.98", "O -2.99 -0.34 0.69", "Mg 1.56 1.77 0.74", "Mg -0.73 1.77 -1.56", "O 3.53 -0.34 -1.39", "O 1.40 -0.34 -3.53", "Mg -2.90 1.70 0.71", "Mg -0.72 1.70 2.90", "Mg -0.70 -2.38 2.73", "Mg -2.73 -2.38 0.69", "Mg -2.74 -0.35 2.73", "Mg -0.74 -2.46 -1.37", "Mg 1.37 -2.46 0.75", "Mg 1.36 -0.36 2.79", "Mg -2.79 -0.36 -1.37"], "next_state_found": {"method": "HSE06", "higher_by_eV": {"HSE06": 0.28}, "net_spin_μB": 1, "structure": "One Sc lies on a 6-fold site of Mg, with 6 O at 2.09 to 2.18 Å and 1 B at 2.27 Å. One B lies 0.87 Å from a 6-fold site of O, with 1 O at 1.32 Å, 2 Mg at 2.20 to 2.34 Å and 1 Sc at 2.27 Å. A 6-fold site of Mg is empty, 2.92 Å from the Sc and 1.29 Å from the B. Those two atoms are 2.27 Å apart. Of the host's other atoms, these have drawn apart: O–Mg from 2.10 to 2.80 Å. Its largest moments, in μB, are 0.43 on B and 0.28 on Sc."}}, {"method": "HSE06", "charge": -2, "stable_for_fermi_levels_eV": [6.3, 6.54], "net_spin_μB": 0, "structure": "One Sc lies on a 6-fold site of Mg, with 6 O at 1.96 to 2.28 Å and 1 B at 2.23 Å. One B lies 0.50 Å from a 6-fold site of O, with 1 O at 1.34 Å, 2 Mg at 2.05 to 2.17 Å and 1 Sc at 2.23 Å. A 6-fold site of Mg is empty, 2.92 Å from the Sc and 1.74 Å from the B. Those two atoms are 2.23 Å apart. Of the host's other atoms, these have drawn apart: O–Mg from 2.10 to 3.09 Å.", "energy_eV": {"HSE06": 1574.366}, "of_which_Kumagai_Oba_correction_eV": 0.669, "nearest_atoms": ["Sc 1.42 -0.79 -0.07", "B -0.76 -0.46 0.19", "O -0.34 -1.25 -0.81", "Mg -0.67 -0.73 2.22", "O 1.63 1.28 -0.14", "Mg -2.90 -0.75 -0.08", "O 1.57 -0.87 2.12", "O 3.62 -0.86 -0.08", "O 1.48 -3.00 -0.09", "O -0.66 3.48 -0.11", "O 1.55 -0.82 -2.34", "O -0.65 1.25 -2.41", "O -3.00 1.32 -0.13", "O -0.67 1.34 2.27", "Mg -0.69 -3.05 -0.14", "Mg -0.73 -0.76 -2.52", "Mg -2.66 1.22 1.89", "Mg 1.33 1.24 1.94", "Mg -0.66 3.28 -2.15", "Mg -2.70 1.25 -2.14", "Mg 1.38 3.30 -0.11", "Mg -2.70 3.30 -0.11", "O -2.88 -0.85 2.14", "Mg -0.67 3.31 1.94", "Mg 1.40 1.26 -2.21"], "next_state_found": {"method": "HSE06", "higher_by_eV": {"HSE06": 0.1}, "net_spin_μB": 2, "structure": "One Sc lies on a 6-fold site of Mg, with 1 B at 2.12 Å and 6 O at 2.14 to 2.25 Å. One B lies 0.87 Å from a 6-fold site of O, with 1 O at 1.41 Å, 1 Sc at 2.12 Å and 2 Mg at 2.19 to 2.35 Å. A 6-fold site of Mg is empty, 2.85 Å from the Sc and 1.28 Å from the B. Those two atoms are 2.12 Å apart. Of the host's other atoms, these have drawn apart: Mg–O from 2.10 to 2.77 Å. Its largest moments, in μB, are 0.93 on B, 0.44 on Sc and 0.18 on O."}}, {"method": "HSE06", "charge": -3, "stable_for_fermi_levels_eV": null, "net_spin_μB": 1, "structure": "One O lies between the sites, with 1 B at 1.45 Å, 3 Mg at 1.84 to 2.18 Å, 1 Sc at 1.93 Å and 2 O at 2.30 to 2.35 Å. One Sc lies on a 6-fold site of Mg, with 6 O at 1.93 to 2.28 Å and 1 B at 2.17 Å. One B lies on a 6-fold site of O, with 1 O at 1.45 Å, 4 Mg at 2.11 to 2.36 Å and 1 Sc at 2.17 Å. A 6-fold site of Mg is empty, 3.01 Å from the O, 2.94 Å from the Sc and 1.94 Å from the B. Its largest moments, in μB, are 0.53 on B and 0.12 on O.", "energy_eV": {"HSE06": 1581.4}, "of_which_Kumagai_Oba_correction_eV": 1.565}], "search": {"charges_tried": [-4, -3, -2, -1, 0, 1, 2], "r2SCAN_relaxations_in_the_small_cell": 421, "r2SCAN_relaxations_in_the_main_cell": 59, "HSE06_relaxations": 21}, "host_crystal": {"lattice": "relaxed in r²SCAN", "primitive_cell_Å": ["2.1022 -2.1022 0.0000", "-2.1022 0.0000 -2.1022", "2.1022 2.1022 0.0000"], "atoms_Å": ["Mg 0.0000 0.0000 0.0000", "O 2.1022 0.0000 0.0000"], "static_permittivity_in_r2SCAN_xx_yy_zz": [9.8, 9.8, 9.8], "supercells": {"small": {"atoms": 78, "nearest_image_Å": 9.9}, "main": {"atoms": 160, "nearest_image_Å": 12.6, "matrix": [[1, 4, 5], [-1, -2, 3], [3, -2, -1]], "k_point": [0.23, -0.23, -0.25]}, "large": {"atoms": 350, "nearest_image_Å": 16}}}, "notes_on_the_results": {"notes_with_values_in_HSE06_unless_they_name_another_method": ["B_Mg–Sc_Mg(-2) has rearranged so that the B lies 0.50 Å from a site of O, so its binding and levels aren't those of a plain pair on nearest sites.", "B_Mg(-2) has more electrons than such parts usually hold, near the conduction band, so some may be the host's own."]}, "run_times": ["search of many r²SCAN relaxations, four at a time, in the small cell, 11 runs (78 atoms): 516 to 1,561 s each on 16 vCPUs (AMD EPYC, Intel Xeon).", "r²SCAN relaxation, in the main cell, 61 runs: 37 to 373 s each on 8 vCPUs (AMD EPYC, Intel Xeon).", "HSE06 band edges, in the primitive cell (2 atoms): 10 s on 32 vCPUs (AMD EPYC).", "r²SCAN band edges, in the primitive cell, 2 runs (2 atoms): 6 to 21 s each on 32 vCPUs (AMD EPYC).", "HSE06 relaxation, in the main cell, 22 runs: 5 to 17 s each on one H100.", "r²SCAN relaxation, in the large cell, 6 runs: 6 to 9 s each on one H100.", "PBE0 relaxation, in the main cell, 6 runs: 5 to 8 s each on one H100.", "PBE0 band edges, in the primitive cell (2 atoms): 7 s on 32 vCPUs (AMD EPYC)."]}